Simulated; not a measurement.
{"subject": "A step of wet etching: the Si–O bond of Si(OH)₂–O in the ring Si(OH)₂O(SiH₂O), attacked in water by HF, with 3 further water molecules", "context": "The cluster is a free molecule that stands for one site of strained SiO₂, with no lattice to hold it. The etchant is met in dilute HF. Clusters and etchants are crossed systematically, so this needn't be a workable etch, and one step's rate isn't a film's etch rate.", "cluster_smiles": "O[Si:1]1(O)O[SiH2][O:2]1", "etchant_smiles": "[FH:3]", "numbered_atoms": "1 is the centre, 2 leaves it, and 3 or an atom like it attacks. Protons on N, O, S and halogens are free to move, so the names are of the starting forms.", "total_charge": 0, "method": {"search": "A learned potential (OrbMol-v2), with a correction for the solvent that we fitted to DFT, searched at random for the complexes, intermediates and saddles, with protons passing directly or by way of the other molecules. It kept only paths on which the named etchant breaks the named bond, though a water may bind the centre too, and which leave the cluster's other bonds whole. So an attack by another of the molecules, on another bond or on a capping group may be faster. Most of that search ran on a quicker network that we taught to copy the potential, which then refined the lowest. All structures are closed shells, so no path by way of radicals, or of the solid's own electrons and holes, was searched.", "structures_and_vibrations": "B3LYP-D4 in PySCF, in a C-PCM continuum of water with SMD's radii (but at least 2 Å for metals), then converged the lowest candidates, followed each saddle downhill to both its ends by relaxations in short steps, and gave the vibrations, by differences of its forces. Its basis is def2-SVP on H to F, and def2-TZVP on heavier atoms without the main groups' f functions, with diffuse functions on N, chalcogens and halogens. Every structure, vibration and energy here is from DFT or beyond. ", "energies": "Final energies are single points by PySCF, in the def2-TZVPD basis with density fitting, in SMD's continuum of water at 25 °C, with SMD18's radii for Br and I and at least 2 Å for each metal. Elements past Kr have def2's scalar-relativistic core potentials, and there is no other relativity, no spin–orbit coupling and no counterpoise correction. The second continuum is C-PCM, with 1.2 times the van der Waals radii (1.32 Å for H, and at least 2.4 Å for metals) and no surface tensions. The values in a vacuum are on the same structures. There most ions with two or more negative charges don't bind their last electrons, which only the basis holds in. CCSD(T) is a composite estimate of its basis limit in a vacuum, with ωB97M-V's solvation energy added: Hartree–Fock in quadruple zeta, MP2's correlation extrapolated from triple and quadruple zeta (both by PySCF), and Psi4's DLPNO-CCSD(T) less its local MP2 in triple zeta, with its normal cut-offs, but for a tight one on pairs and looser ones on triples. The bases are jun-cc-pV(n+d)Z for H, B to F and Al to Cl, cc-pwCVnZ for the d block, and aug-cc-pwCVnZ less its highest diffuse shell for the heavier p block, with core potentials from Cu on. The d block's outer cores and the heavier p block's d shells are correlated, and other cores are frozen. On 14 small reactions of ours, the local approximation was 0.014 eV (0.6% of their mean size) from canonical CCSD(T) on average, and at most 0.04 eV (3%), and bound every complex a little too weakly.", "charges_and_bond_orders": "Charges, Wiberg's bond orders (both in intrinsic atomic orbitals) and frontier levels are ωB97M-V's in SMD. Atoms are numbered by their lines in that point's own structure, and angles are in degrees.", "free_energies": "A free energy adds to each method's energy the zero-point and thermal terms of a rigid rotor and harmonic oscillator, with Grimme's free-rotor entropy for soft modes, at 1 mol/L. Each state is the lowest arrangement that was found for it, with no symmetry number or entropy of conformers, so values are for one bond. Changes of conformer and of hydrogen bonds, the moves of protons away from an intermediate's centre or within the reactants' and products' complexes, and a metal's uptake of water are all taken to be fast.", "barriers_and_rates": "The barrier is the largest rise in free energy along the path, from the separate reactants, their complex, or any intermediate that is reached before that rise's top. B3LYP-D4, with estimated thermal terms, judges which minima off the path are so reached. But where such a minimum seemed deep enough to raise the barrier, and its way in lay within about 30 kJ/mol of that top, ωB97M-V at 25 °C settles it for all methods. Every method's barrier is along the path that is lowest by ωB97M-V, which needn't be its own lowest. Rates are Eyring's, with no tunnelling or recrossing. The continuum is that of pure water at 25 °C at every temperature, which is a rough stand-in for a hot or concentrated bath, and its own entropy is counted in the energy. Bringing molecules together costs a gas's entropy here, so a barrier from the separate reactants probably grows too fast with temperature, by roughly 15 kJ/mol in 100 K, and these rates give no reliable activation energy."}, "known_errors": "These calculations missed their check against measurements, in every method. On 31 measured rates of molecules in water, ωB97M-V's barriers are 13 kJ/mol (17%) off on average, which is over a hundredfold in rate. It orders 49 of 53 clearly different pairs of molecules' rates rightly, but its differences are about as far off as the measured ones are large. Against 19 etch rates of Si, Ge and their compounds, each taken as one site's barrier, it's 27 kJ/mol (30%) off, and orders only 16 of 21 clear pairs rightly, so it doesn't predict selectivities. Its 22 activation energies are 30 kJ/mol (51%) too low on average. No molecule tested an oxidation, fluoride's attack on Si, or any bond of Si or Ge but Si–O, and nothing tested HfO₂, ZrO₂, a low-k film or any III–V compound but AlN. For Si–O bonds, ωB97M-V's barriers are 13 kJ/mol (19%) too high on average for four methylsiloxanes with H₃O⁺ and OH⁻, but 30 (30%) too low against six etch rates of silica. In our own tests, three new searches in place of the one, with an earlier and less thorough way of following them up, moved 102 barriers by 4 kJ/mol (6%) on average, 13 of them by over 10, and by at most 26. Converging and vibrating the structures again in a triple-zeta basis on every atom moved 21 smaller cases' barriers by 1.2 kJ/mol (1.4%) on average, and by at most 4. The forces leave out the grid's response. Adding it, on a finer grid, moved 34 structures' free energies by 0.3 kJ/mol on average (0.4% of a typical barrier), and by at most 3.", "separate_reactants": {"about": "The zero of every level is the cluster alone at 1 mol/L, and the etchant together with its waters at 1 mol/L, each in the continuum.", "cluster": {"centre": "Si2", "centre's_charge": 1.96, "centre's_neighbours": [{"atoms": "Si2–O6", "group": "O(Si), which leaves", "length_ang": 1.675, "bond_order": 0.67, "charge": -1.05, "hydrogen_bonds_accepted": 0}, {"atoms": "Si2–O1", "group": "OH", "length_ang": 1.617, "bond_order": 0.8, "charge": -0.89, "hydrogen_bonds_accepted": 0, "angle_from_the_leaving_atom": 117}, {"atoms": "Si2–O3", "group": "OH", "length_ang": 1.615, "bond_order": 0.79, "charge": -0.9, "hydrogen_bonds_accepted": 0, "angle_from_the_leaving_atom": 112}, {"atoms": "Si2–O4", "group": "O(Si)", "length_ang": 1.676, "bond_order": 0.67, "charge": -1.05, "hydrogen_bonds_accepted": 0, "angle_from_the_leaving_atom": 89}], "highest_filled_eV": -11.445, "lowest_empty_eV": 0.662}, "etchant_with_its_waters": {"molecules": "HF + 3 H₂O", "highest_filled_eV": -11.694}}, "mechanism": "associative: the centre takes a new group, and the bond breaks afterwards", "lowest_path_found": [{"point": "the reactants' complex", "molecules": "Si₂H₄O₄ + HF + 3 H₂O", "free_energy_at_25_C_kJ_per_mol": {"ωB97M-V": 18.1, "PBE0-D3(BJ)": 12.4, "r²SCAN-D4": 12.7, "LC-ωPBE-D3(BJ)": 18.5, "CCSD(T)": 19.8, "ωB97M-V in C-PCM": 16.6}, "energy_without_thermal_terms_by_ωB97M-V_kJ_per_mol": -38.2, "centre": "Si2", "centre's_charge": 1.93, "centre's_neighbours": [{"atoms": "Si2–O6", "group": "O(Si), which leaves", "length_ang": 1.699, "bond_order": 0.61, "charge": -1.03, "hydrogen_bonds_accepted": 1}, {"atoms": "Si2–O1", "group": "OH", "length_ang": 1.611, "bond_order": 0.82, "charge": -0.92, "hydrogen_bonds_accepted": 0, "angle_from_the_leaving_atom": 113}, {"atoms": "Si2–O3", "group": "OH", "length_ang": 1.606, "bond_order": 0.83, "charge": -0.92, "hydrogen_bonds_accepted": 0, "angle_from_the_leaving_atom": 112}, {"atoms": "Si2–O4", "group": "O(Si)", "length_ang": 1.675, "bond_order": 0.68, "charge": -1.05, "hydrogen_bonds_accepted": 0, "angle_from_the_leaving_atom": 88}]}, {"point": "saddle 1", "what": "Between the two ends of its descents, Si2–F7 forms.", "unstable_mode_per_cm": "134i", "that_mode_mostly_changes": ["Si2–F7"], "free_energy_at_25_C_kJ_per_mol": {"ωB97M-V": 29.8, "PBE0-D3(BJ)": 31.1, "r²SCAN-D4": 23.8, "LC-ωPBE-D3(BJ)": 33.4, "CCSD(T)": 36.7, "ωB97M-V in C-PCM": 33.8}, "energy_without_thermal_terms_by_ωB97M-V_kJ_per_mol": -25.4, "centre": "Si2", "centre's_charge": 1.91, "centre's_neighbours": [{"atoms": "Si2–O6", "group": "O(Si), which leaves", "length_ang": 1.7, "bond_order": 0.63, "charge": -1.06, "hydrogen_bonds_accepted": 0}, {"atoms": "Si2–O1", "group": "OH", "length_ang": 1.611, "bond_order": 0.81, "charge": -0.91, "hydrogen_bonds_accepted": 0, "angle_from_the_leaving_atom": 106}, {"atoms": "Si2–O3", "group": "OH", "length_ang": 1.629, "bond_order": 0.77, "charge": -0.9, "hydrogen_bonds_accepted": 0, "angle_from_the_leaving_atom": 103}, {"atoms": "Si2–O4", "group": "O(Si)", "length_ang": 1.698, "bond_order": 0.63, "charge": -1.02, "hydrogen_bonds_accepted": 1, "angle_from_the_leaving_atom": 87}, {"atoms": "Si2–F7", "group": "FH", "length_ang": 2.452, "bond_order": 0.13, "charge": -0.59, "hydrogen_bonds_accepted": 0, "angle_from_the_leaving_atom": 167}]}, {"point": "intermediate 1", "what": "an adduct", "molecules": "Si₂H₄O₄F⁻ + H₃O⁺ + 2 H₂O", "free_energy_at_25_C_kJ_per_mol": {"ωB97M-V": -17.0, "PBE0-D3(BJ)": -19.1, "r²SCAN-D4": -26.3, "LC-ωPBE-D3(BJ)": -15.8, "CCSD(T)": -13.3, "ωB97M-V in C-PCM": -14.2}, "energy_without_thermal_terms_by_ωB97M-V_kJ_per_mol": -86.2, "centre": "Si2", "centre's_charge": 1.91, "centre's_neighbours": [{"atoms": "Si2–O6", "group": "O(Si), which leaves", "length_ang": 1.862, "bond_order": 0.44, "charge": -1.0, "hydrogen_bonds_accepted": 1}, {"atoms": "Si2–O1", "group": "OH", "length_ang": 1.676, "bond_order": 0.68, "charge": -0.88, "hydrogen_bonds_accepted": 1, "angle_from_the_leaving_atom": 90}, {"atoms": "Si2–O3", "group": "OH", "length_ang": 1.676, "bond_order": 0.68, "charge": -0.88, "hydrogen_bonds_accepted": 1, "angle_from_the_leaving_atom": 90}, {"atoms": "Si2–O4", "group": "O(Si)", "length_ang": 1.709, "bond_order": 0.65, "charge": -1.05, "hydrogen_bonds_accepted": 0, "angle_from_the_leaving_atom": 81}, {"atoms": "Si2–F7", "group": "F", "length_ang": 1.69, "bond_order": 0.53, "charge": -0.64, "hydrogen_bonds_accepted": 0, "angle_from_the_leaving_atom": 173}]}, {"point": "saddle 2", "what": "Between the two ends of its descents, Si2–O6 breaks and H21 moves from O10 to O6.", "unstable_mode_per_cm": "347i", "that_mode_mostly_changes": ["O6–H21", "O10–H21"], "free_energy_at_25_C_kJ_per_mol": {"ωB97M-V": -26.4, "PBE0-D3(BJ)": -28.0, "r²SCAN-D4": -34.2, "LC-ωPBE-D3(BJ)": -26.4, "CCSD(T)": -23.5, "ωB97M-V in C-PCM": -24.7}, "energy_without_thermal_terms_by_ωB97M-V_kJ_per_mol": -77.3, "note": "By ωB97M-V, with the thermal terms, it lies under a neighbouring minimum, and so is no barrier from that side.", "centre": "Si2", "centre's_charge": 1.93, "centre's_neighbours": [{"atoms": "Si2–O6", "group": "O(Si), which leaves", "length_ang": 2.014, "bond_order": 0.34, "charge": -0.97, "hydrogen_bonds_accepted": 1}, {"atoms": "Si2–O1", "group": "OH", "length_ang": 1.667, "bond_order": 0.69, "charge": -0.88, "hydrogen_bonds_accepted": 1, "angle_from_the_leaving_atom": 88}, {"atoms": "Si2–O3", "group": "OH", "length_ang": 1.652, "bond_order": 0.74, "charge": -0.91, "hydrogen_bonds_accepted": 0, "angle_from_the_leaving_atom": 89}, {"atoms": "Si2–O4", "group": "O(Si)", "length_ang": 1.688, "bond_order": 0.66, "charge": -1.05, "hydrogen_bonds_accepted": 0, "angle_from_the_leaving_atom": 78}, {"atoms": "Si2–F7", "group": "F", "length_ang": 1.664, "bond_order": 0.54, "charge": -0.63, "hydrogen_bonds_accepted": 0, "angle_from_the_leaving_atom": 173}], "other_changing_bonds": [{"atoms": "O6–H21", "length_ang": 1.255, "bond_order": 0.37}, {"atoms": "O10–H21", "length_ang": 1.158, "bond_order": 0.46}]}, {"point": "the products' complex", "molecules": "Si₂H₅O₄F + 3 H₂O", "free_energy_at_25_C_kJ_per_mol": {"ωB97M-V": -102.0, "PBE0-D3(BJ)": -101.6, "r²SCAN-D4": -106.2, "LC-ωPBE-D3(BJ)": -98.4, "CCSD(T)": -107.1, "ωB97M-V in C-PCM": -102.1}, "energy_without_thermal_terms_by_ωB97M-V_kJ_per_mol": -157.8, "centre": "Si2", "centre's_charge": 2.0, "centre's_neighbours": [{"atoms": "Si2–O6", "group": "OH(Si), which leaves", "length_ang": 3.713, "bond_order": 0, "charge": -0.9, "hydrogen_bonds_accepted": 1}, {"atoms": "Si2–O1", "group": "OH", "length_ang": 1.619, "bond_order": 0.79, "charge": -0.94, "hydrogen_bonds_accepted": 0}, {"atoms": "Si2–O3", "group": "OH", "length_ang": 1.617, "bond_order": 0.79, "charge": -0.94, "hydrogen_bonds_accepted": 0}, {"atoms": "Si2–O4", "group": "O(Si)", "length_ang": 1.623, "bond_order": 0.72, "charge": -1.03, "hydrogen_bonds_accepted": 0}, {"atoms": "Si2–F7", "group": "F", "length_ang": 1.606, "bond_order": 0.62, "charge": -0.59, "hydrogen_bonds_accepted": 0}], "imaginary_modes_counted_as_real_per_cm": ["24i"]}], "barrier": {"at_25_C_kJ_per_mol": {"ωB97M-V": 29.8, "PBE0-D3(BJ)": 31.1, "r²SCAN-D4": 23.8, "LC-ωPBE-D3(BJ)": 33.4, "CCSD(T)": 36.7, "ωB97M-V in C-PCM": 33.8}, "range_over_the_methods_kJ_per_mol": 12.9, "that_range_as_percent_of_ωB97M-V's_barrier": 43, "by_ωB97M-V_it_runs": "from the separate reactants to saddle 1", "its_parts_by_ωB97M-V_kJ_per_mol": {"energy_in_a_vacuum": -12.0, "the_continuum": -13.4, "zero_point_energy": 4.3, "thermal_enthalpy": -0.9, "minus_T_times_entropy": 51.8}, "the_same_rise_by_the_structures'_B3LYP-D4_kJ_per_mol": 24.7}, "rates": [{"celsius": 25, "barrier_by_ωB97M-V_kJ_per_mol": 29.8, "log10_of_the_rate_per_second_with_1_mol_per_L_of_etchant": {"ωB97M-V": 7.6, "PBE0-D3(BJ)": 7.3, "r²SCAN-D4": 8.6, "LC-ωPBE-D3(BJ)": 6.9, "CCSD(T)": 6.4, "ωB97M-V in C-PCM": 6.9}, "log10_of_the_dilute_rate_constant_from_the_separate_reactants_by_ωB97M-V_L_per_mol_s": 7.6}, {"celsius": 80, "barrier_by_ωB97M-V_kJ_per_mol": 39.8, "log10_of_the_rate_per_second_with_1_mol_per_L_of_etchant": {"ωB97M-V": 7.0, "PBE0-D3(BJ)": 6.8, "r²SCAN-D4": 7.9, "LC-ωPBE-D3(BJ)": 6.5, "CCSD(T)": 6.0, "ωB97M-V in C-PCM": 6.4}}], "net_reaction": {"about": "That bond's reaction with the neutral reagent, between separate molecules in the continuum with no explicit water, each at 1 mol/L but for water, which is pure. Against eight measured equilibria, ωB97M-V's net reactions are 28 kJ/mol (109%) too favourable for the four in which HF replaces a borate's OH, and 6 (47%) off on average for the rest. Against the NBS tables (Wagman et al., J. Phys. Chem. Ref. Data 11, Suppl. 2, 1982), ωB97M-V in SMD hydrates a lone HF 14 kJ/mol (43%) too weakly, and a water 4 kJ/mol (16%) too strongly, which by itself makes the side with HF too high.", "smiles": "F + O[Si]1(O)O[SiH2]O1 >> O[SiH2]O[Si](O)(O)F", "free_energy_at_25_C_kJ_per_mol": {"ωB97M-V": -117.2, "PBE0-D3(BJ)": -114.9, "r²SCAN-D4": -122.8, "LC-ωPBE-D3(BJ)": -114.6, "CCSD(T)": -118.9, "ωB97M-V in C-PCM": -117.9}, "energy_without_thermal_terms_by_ωB97M-V_kJ_per_mol": -151.2}, "other_saddles_or_held_points": {"about": "These are the structures' own B3LYP-D4 energies, with no thermal terms, above the reactants' complex. None is on the paths above.", "list": [{"between": ["intermediate 1", "a side reaction's product"], "is_a_saddle": true, "energy_kJ_per_mol": -37.9, "changing_bonds_ang": ["Si–O 1.94", "O–H 1.18", "O–H 1.23"]}, {"between": ["intermediate 1", "an adduct"], "is_a_saddle": true, "energy_kJ_per_mol": -17.1, "changing_bonds_ang": ["O–H 1.22", "O–H 1.19"]}, {"between": ["the products' complex", "an adduct"], "is_a_saddle": true, "energy_kJ_per_mol": 7.2, "changing_bonds_ang": ["Si–O 2.19", "O–H 1.28", "O–H 1.14"]}, {"between": ["the reactants' complex", "an adduct"], "is_a_saddle": true, "energy_kJ_per_mol": 36.2, "changing_bonds_ang": ["Si–F 2.20", "F–H 1.11", "O–H 1.25"]}, {"between": ["the reactants' complex", "an adduct"], "is_a_saddle": true, "energy_kJ_per_mol": 37.4, "changing_bonds_ang": ["Si–F 2.20", "F–H 1.10", "O–H 1.25"]}, {"between": ["the reactants' complex", "an adduct"], "is_a_saddle": true, "energy_kJ_per_mol": 39.7, "changing_bonds_ang": ["Si–F 2.11", "F–H 1.18", "O–H 1.17"]}]}, "starts_in_the_search": 8452, "series": ["Si(OH)₂ in a ring of O and SiH₂, in which what changes is the ring's size", "Si(OH)₂–O in the ring Si(OH)₂O(SiH₂O) with each etchant"], "structures_ang": {"the separate cluster": ["O -1.271 0.825 1.403", "Si -0.154 -0.084 0.666", "O 0.462 -1.103 1.757", "O 0.996 0.753 -0.220", "Si 0.536 -0.027 -1.648", "O -0.622 -0.862 -0.741", "H -1.728 1.535 0.924", "H 0.247 -1.018 2.699", "H -0.051 0.883 -2.644", "H 1.585 -0.902 -2.197"], "the reactants' complex": ["O 1.352 0.645 0.629", "Si 1.223 -0.137 -0.772", "O 0.491 0.692 -1.936", "O 2.679 -0.823 -1.235", "Si 2.083 -2.391 -1.063", "O 0.603 -1.711 -0.611", "F -2.470 -0.020 1.551", "O -0.782 2.094 1.318", "O -0.739 2.936 -1.305", "O -1.407 -2.149 1.140", "H 0.613 1.240 0.939", "H 0.019 1.559 -1.741", "H 2.728 -3.147 0.023", "H 2.018 -3.133 -2.332", "H -2.004 -0.917 1.380", "H -1.455 1.394 1.481", "H -0.774 2.655 2.109", "H -0.879 2.777 -0.343", "H -1.627 2.996 -1.689", "H -1.018 -2.501 1.957", "H -0.654 -2.057 0.501"], "saddle 1": ["O -0.093 0.612 -1.495", "Si -0.039 1.605 -0.228", "O 1.209 2.645 -0.107", "O -0.745 1.034 1.206", "Si -2.075 2.066 1.030", "O -1.389 2.626 -0.386", "F 1.818 0.201 0.543", "O 1.156 -1.722 -2.188", "O 1.283 -2.087 0.490", "O -1.070 -1.695 1.642", "H 0.481 -0.171 -1.666", "H 2.078 2.235 0.030", "H -2.161 3.080 2.095", "H -3.340 1.334 0.842", "H 1.597 -0.890 0.550", "H 2.036 -1.696 -2.599", "H 0.591 -2.190 -2.824", "H 1.172 -2.206 -0.485", "H 0.362 -2.095 0.885", "H -1.854 -1.967 1.141", "H -1.016 -0.719 1.525"], "intermediate 1": ["O 1.121 1.373 -0.748", "Si -0.108 1.535 0.379", "O 0.015 0.645 1.793", "O -1.554 2.357 -0.011", "Si -2.351 1.076 -0.718", "O -1.032 0.132 -0.424", "F 0.570 2.921 1.069", "O 2.114 -1.022 -1.627", "O 0.493 -2.047 1.930", "O 0.006 -2.105 -0.604", "H 1.806 -0.113 -1.379", "H 0.463 1.112 2.515", "H -2.646 1.291 -2.150", "H -3.571 0.672 0.013", "H 1.834 2.022 -0.646", "H 0.878 -1.829 -1.054", "H 2.151 -1.029 -2.596", "H 0.291 -1.078 1.976", "H -0.176 -2.480 2.484", "H -0.529 -1.190 -0.582", "H 0.224 -2.244 0.383"], "saddle 2": ["O 0.086 1.488 1.487", "Si 0.776 0.117 2.136", "O 2.392 -0.137 1.906", "O -0.248 -1.135 2.622", "Si -0.583 -1.873 1.168", "O 0.403 -0.812 0.388", "F 0.977 0.735 3.668", "O 0.359 2.554 -1.035", "O -1.700 -0.744 -3.097", "O 0.506 0.067 -1.855", "H -1.521 -1.383 -3.805", "H 2.613 -0.559 1.063", "H -0.126 -3.278 1.132", "H -2.008 -1.772 0.789", "H 0.025 2.227 2.112", "H 0.230 2.243 -0.106", "H -0.455 3.029 -1.262", "H 0.424 1.058 -1.698", "H -2.284 -1.216 -2.481", "H -0.319 -0.229 -2.343", "H 0.455 -0.381 -0.789"], "the products' complex": ["O -0.932 2.494 -0.025", "Si 0.167 2.030 1.070", "O 1.674 1.881 0.503", "O -0.302 0.703 1.878", "Si -1.138 -0.712 1.873", "O -1.184 -1.355 0.357", "F 0.241 3.222 2.143", "O 1.953 0.181 -1.518", "O -1.780 0.533 -1.637", "O 1.127 -2.331 -0.633", "H 1.677 -0.723 -1.239", "H 1.817 1.245 -0.258", "H -2.539 -0.452 2.255", "H -0.451 -1.622 2.812", "H -1.267 1.816 -0.678", "H 1.714 -2.709 0.043", "H 1.332 0.425 -2.222", "H -1.628 -0.234 -1.040", "H -0.354 -1.768 -0.001", "H 1.039 -3.024 -1.308", "H -1.167 0.401 -2.376"]}, "run_times": ["search by a learned potential (OrbMol-v2) plus a model of solvation, 3 runs (11 to 21 atoms): 95 to 1,208 s each on 16 vCPUs (AMD EPYC).", "convergence of saddles, with the descents to their ends, by B3LYP-D4 in C-PCM water, in PySCF, 9 runs (21 atoms): 187 to 692 s each on 8 vCPUs (AMD EPYC, Intel Xeon).", "relaxation of the lowest candidates by B3LYP-D4 in C-PCM water, in PySCF, 3 runs (21 atoms): 265 to 302 s each on 8 vCPUs (AMD EPYC, Intel Xeon).", "vibrations by B3LYP-D4 in C-PCM water, in PySCF, 5 runs (21 atoms): 329 to 503 s each on 16 vCPUs (AMD EPYC, Intel Xeon).", "search by a learned potential (OrbMol-v2) plus a model of solvation, 2 runs (2 to 10 atoms): 11 to 257 s each on 4 vCPUs (AMD EPYC).", "relaxation of the lowest candidates by B3LYP-D4 in C-PCM water, in PySCF, 4 runs (2 to 12 atoms): 12 to 296 s each on 4 vCPUs (AMD EPYC, Intel Xeon).", "vibrations by B3LYP-D4 in C-PCM water, in PySCF, 4 runs (2 to 12 atoms): 7 to 317 s each on 4 vCPUs (AMD EPYC, Intel Xeon).", "def2-TZVPD single points in PySCF, in four functionals in SMD water, and in ωB97M-V also in C-PCM and a vacuum, 9 runs (2 to 21 atoms): 11 to 535 s each on 4 vCPUs (AMD EPYC)."]}